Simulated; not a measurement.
{"formula": "Sr2IrO4", "space_group": "I4_1/acd", "property": "dilute substitutional solute", "of": {"solute": "Si"}, "method": {"name": "r²SCAN supercell, relaxed in a fixed cell and corrected for its strain", "program": "dft", "known_error": "In pure non-magnetic metals, plain r²SCAN missed 22 measured heats of solution by 0.13 eV on average and up to 0.5, 32 changes of volume by 0.6 Å³ and up to 3.8, with transition metals' the worst, and 18 bindings with a vacancy by 0.07 eV and up to 0.2, and all three heats at saturation were 0.3 to 0.7 eV too high; no compound was checked; no magnet was checked in this functional."}, "notes": ["One atom of Si took the place of one of Ir or Sr or O in a ferromagnetic supercell of 112 atoms that repeats every 10.9 Å, and the atoms were relaxed in the fixed cell. Each of four unlike sites was calculated.", "An element's sites are numbered in the order in which the structure lists them.", "The values leave out spin–orbit coupling.", "The remaining notes are on the crystal's structure and ground state.", "Without a U, r²SCAN can turn an insulating oxide or halide with moments into a metal.", "The magnetic orders were compared without spin–orbit coupling, which is strong on Ir, and can change which is lowest.", "r²SCAN can give a metal moments that are too large, or that the real one lacks, and can choose the wrong order."], "caution": "The crystal's structure or ground state is in some doubt; see the notes after the results.", "structure": {"origin_choice": 2, "cell": {"a": 5.475, "c": 25.923}, "sites": [["Sr", "16d", 0, 0.25, 0.0504], ["Ir", "8a", 0, 0.25, 0.375], ["O", "16d", 0, 0.25, 0.2952], ["O", "16f", 0.1963, 0.4463, 0.125]], "relaxed_in": "r²SCAN", "starting_structure": "a measured one from the Crystallography Open Database"}, "values": {"replaces": "Ir", "heat_of_solution_from_its_element_eV": -5.79, "chemical_potential_of_the_replaced_atom_for_that_heat_from_its_element_eV": -0.06, "heat_of_solution_at_saturation_eV": 1.96, "change_of_volume_Å3_per_solute_atom": -12.0}, "ground_state": {"method": "r²SCAN", "program": "dft", "energy_above_hull_meV_per_atom": 7, "magnetic_order": "ferromagnetic", "kind_of_order_is_decided_in_this_method": false}, "notes_on_the_results": {"notes": ["Its heat of solution on Ir is −5.79 eV, counted from Si (space group Fd-3m), so dissolving it gives off heat. That is for the growth of the host that favours the solute most, with a chemical potential, counted from the element at 0 K, of −0.06 eV for Ir, in equilibrium with solid Sr₇Ir₄O₁₅ (structure by analogy), solid Sr₄IrO₆ from the Materials Project and solid Sr₃IrO₆ (structure by analogy). The heat would be −0.20 eV on Sr, 3.33 eV on O2 and 5.18 eV on O1, in the growth that favours each. So those differences needn't be site preferences. The Si prefers the site of Ir to that of Sr by 5.58 eV where the host is grown poorest in Ir or Sr, and the site of Ir to that of Sr by 5.55 eV where it is poorest in O. At saturation the heat on Ir is 1.96 eV, with chemical potentials, counted from the elements at 0 K, of −7.75 eV for Si and −0.06 eV for Ir, in equilibrium with solid Sr₇Ir₄O₁₅ (structure by analogy), solid Sr₄IrO₆ from the Materials Project and solid Sr₂SiO₄ from the Materials Project. That heat depends on how stable solid Sr₇Ir₄O₁₅ really is, for which only a predicted structure was used. The higher the heat at saturation, the less dissolves.", "With the Si on Ir, relaxing moves the nearest atoms: 6 O by 0.18 Å inwards on average. The Si stays on the site, and as nearest neighbours has 6 O at 1.82 to 1.86 Å. By the cell's stress and the host's bulk modulus, each atom of Si would shrink the crystal by 12.0 Å³, or 87% of a mean atom's volume. For the fixed cell's strain, 0.03 eV has been taken off its energy there. For a large misfit, larger cells changed the heats by up to 0.2 eV in our three tests, and may change them by more. The Si has next to no moment. It changes the crystal's net moment by −0.63 μB.", "On Sr the Si would change the volume by +1.0 Å³, ends 0.83 Å off the site, and has 3 O at 1.73 Å. On O2 it would change the volume by +16.1 Å³, ends 0.52 Å off the site, and has 1 O at 1.76 Å. On O1 it would change the volume by +15.9 Å³, and has 1 Ir at 2.12 Å and 1 Sr at 2.75 Å.", "No site between the atoms was calculated. Each cell was relaxed again after the Si had been pushed 0.3 Å off its place, so that no symmetry could hold it. That gained no more than 0.02 eV. A lower form may still have been missed. Zero-point motion and the entropy of vibrations are left out.", "The remaining notes are on the crystal's structure and ground state.", "The magnetic order is undecided, since the lowest states are too close to rank with confidence.", "The Ir ions lie on a symmetry axis and, by a rough count from the net moment, may have their d level partly filled. Uniform strains that split it led to no clearly lower state, but no run started from a Jahn–Teller distortion that alternates from ion to ion. So r²SCAN could have missed a gap that needs such a distortion, or an order of the orbitals or charges.", "The ground state's Fermi level lies about 0.7 eV below a gap of about 0.8 eV, with 4 holes between them for every 28 atoms.", "Spin–orbit coupling takes the ground state's largest spin moment from 0.46 to 0.09 μB."]}, "run_times": {"this_property": ["Choice of a supercell, 2 runs: 1 to 2 s each on 16 vCPUs (AMD EPYC).", "r²SCAN single point (28 atoms, 384 k-points, spin-polarised): 78 s on 16 vCPUs (AMD EPYC).", "r²SCAN single point, 2 runs (28 atoms, 384 k-points, spin-polarised): 63 to 76 s each on 16 vCPUs (AMD EPYC).", "r²SCAN single point, 4 runs (112 atoms, 96 k-points, spin-polarised): 7.8 to 11 min each on 32 vCPUs (AMD EPYC), summing to 35 min.", "r²SCAN relaxation in a fixed cell, 12 runs (112 atoms, 12 k-points, spin-polarised): from 3.8 min (7 steps) to 8.8 min (10 steps) on 16 vCPUs (AMD EPYC), summing to 64 min.", "Together these used 37 vCPU-hours.", "Its runs, timed or not, include those on the perfect crystal, but not any shared ones behind its elements' energies and its competing phases."]}}